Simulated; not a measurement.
{"formula": "LiMnIn2Br5", "space_group": "Cmc2_1", "property": "effective masses", "method": {"name": "r²SCAN+U+rVV10 without spin–orbit coupling or phonons, as the bare bands' conductivity masses, averaged over each edge's carriers at 300 K", "program": "The DFT code and BoltzTraP2 26.3.1", "known_error": "We have no test on magnets, whose masses depend strongly on the functional and the U."}, "notes": ["A carrier's mass is the harmonic mean over directions.", "The distance to the next band is the least at one k-point, among the states within 0.1 eV of the edge.", "Spin–orbit coupling on its heavy atoms can change the masses markedly.", "The moments are held in their order, which a real crystal may have lost at 300 K. Another order, even of nearly the same energy, can halve or double a heavy mass.", "These masses can depend strongly on the U, and with the same U two codes differed by a quarter in one of our tests. Real carriers in such a crystal may hop as small polarons, which are left out.", "Coordinates of k are in the reciprocal axes of the conventional cell.", "The remaining notes are on the crystal's structure and ground state.", "In our tests on five chlorides and bromides, the gap in r²SCAN with a U was up to 1.5 eV too narrow.", "r²SCAN+U+rVV10 can choose the wrong magnetic order, or give one to a crystal that really has none."], "caution": "The crystal's structure or ground state is in some doubt; see the notes after the results.", "values": {"electron_mass_mₑ": 0.58, "electron_masses_by_direction_mₑ": {"along a": 0.31, "along c": 0.55, "along b": 11}, "electron_density_of_states_mass_mₑ": 1.3, "effective_density_of_conduction_states_at_300_K_per_cm3": 3.6e+19, "conduction_bottom_at": "near k = (0.48, 0.03, 0)", "distance_to_the_next_conduction_band_of_its_spin_eV": 0.5, "hole_mass_mₑ": 0.94, "hole_masses_by_direction_mₑ": {"along c": 0.58, "along a": 0.73, "along b": 12}, "hole_density_of_states_mass_mₑ": 1.3, "effective_density_of_valence_states_at_300_K_per_cm3": 3.5e+19, "valence_top_at": "zone-boundary point k = (0, 1, 0)", "distance_to_the_next_valence_band_of_its_spin_eV": 0.4}, "structure": {"cell": {"a": 4.051, "b": 18.498, "c": 13.77}, "sites": [["Li", "4a", 0, 0.0567, 0], ["Mn", "4a", 0, 0.2927, 0.4226], ["In", "4a", 0, 0.3693, 0.1316], ["In", "4a", 0, 0.3953, 0.768], ["Br", "4a", 0, 0.0045, 0.6581], ["Br", "4a", 0, 0.1488, 0.4426], ["Br", "4a", 0, 0.1903, 0.0559], ["Br", "4a", 0, 0.2174, 0.7922], ["Br", "4a", 0, 0.4407, 0.396]], "relaxed_in": "r²SCAN+U+rVV10 (U = 1.7 eV on Mn)", "starting_structure": "a calculated one from the Alexandria database"}, "ground_state": {"method": "r²SCAN+U+rVV10", "program": "dft", "energy_above_hull_meV_per_atom": 30, "magnetic_order": "antiferromagnetic", "kind_of_order_is_decided_in_this_method": false}, "notes_on_the_results": {"notes": ["The remaining notes are on the crystal's structure and ground state.", "The magnetic order is undecided, since the lowest states are too close to rank with confidence."]}, "run_times": {"this_property": ["r²SCAN+U+rVV10 single point with band energies, 7 runs (18 atoms, 80 k-points, spin-polarised): from 25 s (bands at 1 k-point) to 2.9 min (bands at 248 k-points) on 16 vCPUs, summing to 11 min.", "BoltzTraP2, band interpolation and Boltzmann transport (18 atoms, 8 bands, 455 irreducible k-points): 19 s on 4 vCPUs (Intel Xeon).", "Together these used 2.8 vCPU-hours."]}}